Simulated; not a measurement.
{"formula": "Mg2Pb", "space_group": "Fm-3m", "property": "sound speeds, the Debye temperature, and rough estimates of the thermal conductivity", "method": {"name": "Christoffel's equation for sound, starting from the crystal as relaxed in optB88-vdW", "program": "VASP 6.6.1", "run_in": "optB88-vdW", "by_quantity": ["Debye temperature, longitudinal speed of sound, transverse speed of sound: optB88-vdW, from the elastic constants"], "in_general": "The elastic constants, from strained cells in the ground state's own method, give the speeds and the Debye temperature. Cahill's model gives the conductivity of a glass, and Slack's formula a rough one for the crystal, with no scattering calculated and the anharmonicity guessed from Poisson's ratio. In our test on 51 measured crystals, with r²SCAN's elastic constants, Slack's was typically off by a factor of 2.6, either way. The ground state's own program gives the stresses. Our own scripts fit the elastic constants to them, and apply the published formulas."}, "structure": {"cell": {"a": 6.882}, "sites": [["Mg", "8c", 0.25, 0.25, 0.25], ["Pb", "4a", 0, 0, 0]], "relaxed_in": "optB88-vdW", "starting_structure": "a measured one from the Crystallography Open Database"}, "values": {"longitudinal_sound_speed_of_a_polycrystal_in_km/s": 3.64, "shear_sound_speed_of_a_polycrystal_in_km/s": 2.18, "Debye_mean_of_the_sound_speeds_in_km/s": 2.41, "highest_sound_speed_in_any_direction_in_km/s": 3.76, "lowest_sound_speed_in_any_direction_in_km/s": 1.97, "acoustic_impedance_of_a_polycrystal_in_MRayl": 19.0, "Debye_temperature_from_the_elastic_constants_in_K": 238, "least_lattice_thermal_conductivity_at_300_K_by_Cahill's_model_in_W/(m_K)": 0.47, "lattice_thermal_conductivity_at_300_K_by_Slack's_formula_in_W/(m_K)": null}, "notes_on_the_results": {"notes": ["Sound, from the elastic constants by VASP's optB88-vdW: in a polycrystal 3.64 km/s lengthwise and 2.18 in shear, from a bulk modulus of 36.1 GPa, a shear modulus of 24.8 GPa and a density of 5.21 g/cm³. Its acoustic impedance is 19.0 MRayl.", "The three waves' speeds in km/s are 3.48, 2.33 and 2.33 along a. Over all directions they range from 1.97 to 3.76.", "Debye temperature: 238 K, from a mean speed of 2.41 km/s, which is over the single crystal's directions and weights the slowest waves most.", "Cahill's model gives 0.47 W/(m K) at 300 K for the conductivity that its lattice would have as a glass, which is roughly the least that it could have.", "In optB88-vdW it is a metal, whose electrons carry and scatter heat, so Slack's estimate is left out."]}, "run_times": {"this_calculation": ["The learned potential PET-OMat, finite-difference Hessian to precondition DFT's relaxation, 2 runs (3 atoms): 7 to 8 s each on 4 vCPUs (AMD EPYC).", "VASP, optB88-vdW relaxation in a fixed cell for the elastic constants, 2 runs (3 atoms, 15×15×15 k-mesh, 3 steps): 4.3 to 4.5 min each on 16 vCPUs (AMD EPYC).", "Together these used 2.4 vCPU-hours."]}}